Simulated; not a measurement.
{"formula": "CaPdZn2", "space_group": "Pnma", "property": "orbital make-up of the electronic states", "method": {"name": "r²SCAN, with Löwdin's projections of the states", "program": "our DFT code", "known_error": "In our tests on 61 crystals, our DFT code and VASP agreed within 0.05 eV on a centre and 1 point on a share nine times in ten, but another choice of orbitals often changes a share by 10 to 60% of itself, and typically moves a centre by 0.1 eV, or by 0.3 for an early metal's d and 0.7 for a metal's p."}, "notes": ["Our DFT code projects the states on free atoms' orbitals, made orthogonal by Löwdin's method, and our own script averages over energy, so counts and shares are approximate.", "A shell's centre is the mean energy of the middle 80% of its filled states, over all its element's atoms, and its marks are the means around their 10% and 90% points. Its count includes its share of the bonds, so a formally empty shell has one too.", "In our tests against measurement (in arXiv:1505.05245 and arXiv:2007.11150), r²SCAN put the d states of Zn and Cd 1.6 to 3.2 eV too high.", "Energies are from the Fermi level, and states are counted down to −12 eV, or −17 for Zn 3d. A shell may have gaps between its marks, so its centre is a mean and needn't be a level. Weight in a distant band can pull a mark far out, and the centre too.", "Densities of states are of both spins, and are converged to about 5%, except beside narrow peaks and in dips. Those at the Fermi level are averaged over about 0.1 eV, so beside a steep edge they take in its tail.", "The empty d shell of Ca is projected on for the shares, and not for the counts.", "The d shell of Ca is wide enough to take in part of the neighbours' states, so its weight at the Fermi level can be too high."], "caution": "Some of these results are doubtful; see the notes after them.", "structure": {"cell": {"a": 7.599, "b": 7.084, "c": 5.65}, "sites": [["Ca", "4c", 0.0382, 0.25, 0.1093], ["Pd", "4c", 0.3676, 0.25, 0.8502], ["Zn", "8d", 0.1587, 0.0591, 0.5836]], "relaxed_in": "r²SCAN", "starting_structure": "a guess, made by putting other elements into another crystal's structure, and relaxing or resizing it with learned potentials"}, "values": {"filled_shells": {"Pd 4d": {"electrons_per_atom": 9.6, "centre_eV": -3.39, "lower_mark_eV": -4.8, "upper_mark_eV": -2.5}, "Zn 3d": {"electrons_per_atom": 10.0, "centre_eV": -7.37, "lower_mark_eV": -7.7, "upper_mark_eV": -7.0}}, "states_at_the_fermi_level_per_eV_per_atom": 0.46, "mean_states_per_eV_per_atom_in_ranges_from_the_fermi_level": {"−1.5 to 0 eV": 0.35, "−0.3 to 0 eV": 0.44, "0 to 0.3 eV": 0.47, "0 to 1.5 eV": 0.4}, "shares_at_the_fermi_level_percent": {"Ca 3d": 27, "Pd 4d": 8, "Zn 3d": 1, "the rest": 64}, "states_at_the_fermi_level_per_eV_per_atom_of_its_element": {"Ca 3d": 0.5, "Pd 4d": 0.15, "Zn 3d": 0.007}}, "ground_state": {"method": "r²SCAN", "program": "our DFT code", "energy_above_hull_meV_per_atom": 10, "magnetic_order": "none"}, "notes_on_the_results": {"notes": ["Within 1.5 eV of the Fermi level the density of states, per eV and atom and averaged over about 0.1 eV, is highest (0.51) at +0.25 eV. Within 1.5 eV of the Fermi level it is lowest (0.28) at −1.25 eV.", "The rest of the states lies in shells that aren't named, such as most elements' outer s, or in no orbital, as between the atoms. At the Fermi level it is so large that the named shells are a poor description. Most metals' empty p shells aren't projected on, so their neighbours' counts and shares take in part of that weight."]}, "run_times": {"this_property": ["Our DFT code, r²SCAN single point with density of states, 2 runs (16 atoms, 175 k-points, 1,080-point k-mesh for the density of states): 50 to 51 s each on 16 vCPUs (AMD EPYC).", "Of these, the runs added for the analysis of the shells (methods run: r²SCAN) used 14 vCPU-minutes.", "Of these, the runs added for the analysis of the Fermi level (methods run: r²SCAN) used 13 vCPU-minutes.", "A calculation may also rest on runs that weren't added for it."]}}